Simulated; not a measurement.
{"formula": "V2GeC", "space_group": "P6_3/mmc", "property": "the optical frequencies, with the atoms that move in each", "method": {"name": "lattice dynamics at Γ, starting from the crystal as relaxed in vdW-DF-cx", "program": "VASP 6.6.1", "run_in": "vdW-DF-cx", "as_run": ["VASP calculated the vibrations at Γ from displacements in vdW-DF-cx, for the relaxed crystal."], "in_general": "The harmonic frequencies at the zone centre of the primitive cell are calculated in the ground state's own method and magnetic order, for a metal or an insulator. They leave out the longitudinal shift, anharmonicity and the rest of the zone, so they can't show that a crystal is stable. Against 15 or more crystals' measurements, r²SCAN's and HSE06's highest frequency was typically 2 or 3% off, more if soft. Our DFT code gives the force constants, or VASP the forces on displaced atoms, from which our own scripts take them. The scripts impose the crystal's symmetry and the acoustic sum rule, and find the modes."}, "notes": ["VASP calculated the vibrations at Γ from displacements in vdW-DF-cx, for the relaxed crystal."], "values": {"lowest_optical_vibration_at_Γ_in_cm⁻¹": 118, "highest_vibration_at_Γ_without_the_longitudinal_shift_in_cm⁻¹": 690}, "structure": {"cell": {"a": 2.981, "c": 12.061}, "sites": [["V", "4f", "1/3", "2/3", 0.5887], ["Ge", "2c", "1/3", "2/3", 0.25], ["C", "2a", 0, 0, 0]], "relaxed_in": "vdW-DF-cx", "starting_structure": "a calculated one from the Materials Project"}, "notes_on_the_results": {"notes": ["Optical vibrations at Γ in cm⁻¹, each with the element that has the largest share of its kinetic energy: 118 (×2, 97% Ge), 122 (×2, 90% V), 161 (×2, 61% Ge), 164 (91% V), 196 (88% Ge), 262 (×2, 97% V), 266 (×2, 100% V), 288 (61% Ge), 325 (100% V), 359 (88% V), 647 (91% C), 648 (90% C), 686 (×2, 90% C), 690 (×2, 90% C).", "Each element's frequency in cm⁻¹, if one of its atoms moved in every primitive cell, all in step, with the other atoms held, as a root mean square over sites and directions: V 269, Ge 165 and C 642. That leaves out the forces between an atom and its own copies, the nearest 3.0 Å away, so an atom that moved alone could be far faster. The root mean square of all the frequencies at Γ, with the three acoustic ones as zero, is 382 cm⁻¹."]}, "run_times": {"this_calculation": ["VASP, vdW-DF-cx forces in one displaced cell for Γ phonons, 5 runs (8 atoms, 1,156 k-points): 3.1 to 9.0 min each on 16 vCPUs (AMD EPYC), summing to 26 min."]}}